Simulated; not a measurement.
{"subject": "A step of wet etching: the Si–H bond of Si–H at a corner of a ten-atom cage cut from silicon and capped with H, as on a (111) face, attacked in water by HO₂⁻, as an oxidant, with 3 further water molecules", "context": "The cluster is a free molecule that stands for one site of silicon, with no lattice to hold it. The etchant is met in the SC-1 clean. Clusters and etchants are crossed systematically, so this needn't be a workable etch, and one step's rate isn't a film's etch rate.", "cluster_smiles": "[SiH2]1[SiH]2[SiH2][SiH]3[SiH2][SiH]1[SiH2][Si:1]([H:2])([SiH2]2)[SiH2]3", "etchant_smiles": "[O-:3][OH:4]", "numbered_atoms": "1 is the centre, 2 leaves it, and 3 or an atom like it attacks, and parts from 4. Protons on N, O, S and halogens are free to move, so the names are of the starting forms.", "total_charge": -1, "method": {"search": "A learned potential (OrbMol-v2), with a correction for the solvent that we fitted to DFT, searched at random for the complexes, intermediates and saddles, with protons passing directly or by way of the other molecules. It kept only paths on which the named etchant breaks the named bond, though a water may bind the centre too, and which leave the cluster's other bonds whole. So an attack by another of the molecules, on another bond or on a capping group may be faster. Most of that search ran on a quicker network that we taught to copy the potential, which then refined the lowest. All structures are closed shells, so no path by way of radicals, or of the solid's own electrons and holes, was searched.", "structures_and_vibrations": "B3LYP-D4 in PySCF, in a C-PCM continuum of water with SMD's radii (but at least 2 Å for metals), then converged the lowest candidates, followed each saddle downhill to both its ends by relaxations in short steps, and gave the vibrations, by differences of its forces. Its basis is def2-SVP on H to F, and def2-TZVP on heavier atoms without the main groups' f functions, with diffuse functions on N, chalcogens and halogens. Every structure, vibration and energy here is from DFT or beyond. ", "energies": "Final energies are single points by PySCF, in the def2-TZVPD basis with density fitting, in SMD's continuum of water at 25 °C, with SMD18's radii for Br and I and at least 2 Å for each metal. Elements past Kr have def2's scalar-relativistic core potentials, and there is no other relativity, no spin–orbit coupling and no counterpoise correction. The second continuum is C-PCM, with 1.2 times the van der Waals radii (1.32 Å for H, and at least 2.4 Å for metals) and no surface tensions. The values in a vacuum are on the same structures. There most ions with two or more negative charges don't bind their last electrons, which only the basis holds in. CCSD(T) is a composite estimate of its basis limit in a vacuum, with ωB97M-V's solvation energy added: Hartree–Fock in quadruple zeta, MP2's correlation extrapolated from triple and quadruple zeta (both by PySCF), and Psi4's DLPNO-CCSD(T) less its local MP2 in triple zeta, with its normal cut-offs, but for a tight one on pairs and looser ones on triples. The bases are jun-cc-pV(n+d)Z for H, B to F and Al to Cl, cc-pwCVnZ for the d block, and aug-cc-pwCVnZ less its highest diffuse shell for the heavier p block, with core potentials from Cu on. The d block's outer cores and the heavier p block's d shells are correlated, and other cores are frozen. On 14 small reactions of ours, the local approximation was 0.014 eV (0.6% of their mean size) from canonical CCSD(T) on average, and at most 0.04 eV (3%), and bound every complex a little too weakly.", "charges_and_bond_orders": "Charges, Wiberg's bond orders (both in intrinsic atomic orbitals) and frontier levels are ωB97M-V's in SMD. Atoms are numbered by their lines in that point's own structure, and angles are in degrees.", "free_energies": "A free energy adds to each method's energy the zero-point and thermal terms of a rigid rotor and harmonic oscillator, with Grimme's free-rotor entropy for soft modes, at 1 mol/L. Each state is the lowest arrangement that was found for it, with no symmetry number or entropy of conformers, so values are for one bond. Changes of conformer and of hydrogen bonds, the moves of protons away from an intermediate's centre or within the reactants' and products' complexes, and a metal's uptake of water are all taken to be fast.", "barriers_and_rates": "The barrier is the largest rise in free energy along the path, from the separate reactants, their complex, or any intermediate that is reached before that rise's top. B3LYP-D4, with estimated thermal terms, judges which minima off the path are so reached. But where such a minimum seemed deep enough to raise the barrier, and its way in lay within about 30 kJ/mol of that top, ωB97M-V at 25 °C settles it for all methods. Every method's barrier is along the path that is lowest by ωB97M-V, which needn't be its own lowest. Rates are Eyring's, with no tunnelling or recrossing. The continuum is that of pure water at 25 °C at every temperature, which is a rough stand-in for a hot or concentrated bath, and its own entropy is counted in the energy. Bringing molecules together costs a gas's entropy here, so a barrier from the separate reactants probably grows too fast with temperature, by roughly 15 kJ/mol in 100 K, and these rates give no reliable activation energy."}, "known_errors": "These calculations missed their check against measurements, in every method. On 31 measured rates of molecules in water, ωB97M-V's barriers are 13 kJ/mol (17%) off on average, which is over a hundredfold in rate. It orders 49 of 53 clearly different pairs of molecules' rates rightly, but its differences are about as far off as the measured ones are large. Against 19 etch rates of Si, Ge and their compounds, each taken as one site's barrier, it's 27 kJ/mol (30%) off, and orders only 16 of 21 clear pairs rightly, so it doesn't predict selectivities. Its 22 activation energies are 30 kJ/mol (51%) too low on average. No molecule tested an oxidation, fluoride's attack on Si, or any bond of Si or Ge but Si–O, and nothing tested HfO₂, ZrO₂, a low-k film or any III–V compound but AlN. For Si–Si and Si–H bonds, ωB97M-V's barriers are 4 kJ/mol (5%) off on average against five etch rates of silicon, in baths with no oxidant. In our oxidations by peroxides, ωB97M-V is on average 14 kJ/mol (about 12% of the barrier) above CCSD(T) at 100 highest saddles whose O–O is over 1.7 Å, by up to 49, but on average level with it at 292 shorter ones. So a barrier with a long O–O is probably too high, and its choice between two mechanisms with unlike O–O lengths is unreliable. The products' complex is the lowest oxidised form that was found, which may lie further steps beyond the last saddle. In our own tests, three new searches in place of the one, with an earlier and less thorough way of following them up, moved 102 barriers by 4 kJ/mol (6%) on average, 13 of them by over 10, and by at most 26. Converging and vibrating the structures again in a triple-zeta basis on every atom moved 21 smaller cases' barriers by 1.2 kJ/mol (1.4%) on average, and by at most 4. The forces leave out the grid's response. Adding it, on a finer grid, moved 34 structures' free energies by 0.3 kJ/mol on average (0.4% of a typical barrier), and by at most 3.", "separate_reactants": {"about": "The zero of every level is the cluster alone at 1 mol/L, and the etchant together with its waters at 1 mol/L, each in the continuum. The etchant's waters are arranged as in a further search, for forms with fewer hydrogen bonds, whose softer vibrations lower the free energy. ", "cluster": {"centre": "Si8", "centre's_charge": 0.03, "centre's_neighbours": [{"atoms": "Si8–H22", "group": "H, which leaves", "length_ang": 1.492, "bond_order": 0.96, "charge": -0.08}, {"atoms": "Si8–Si7", "group": "SiH₂(Si)", "length_ang": 2.347, "bond_order": 0.99, "charge": 0.24, "angle_from_the_leaving_atom": 110}, {"atoms": "Si8–Si9", "group": "SiH₂(Si)", "length_ang": 2.347, "bond_order": 0.99, "charge": 0.24, "angle_from_the_leaving_atom": 110}, {"atoms": "Si8–Si10", "group": "SiH₂(Si)", "length_ang": 2.347, "bond_order": 0.99, "charge": 0.24, "angle_from_the_leaving_atom": 110}], "highest_filled_eV": -9.508, "lowest_empty_eV": 0.382}, "etchant_with_its_waters": {"molecules": "HO₂⁻ + 3 H₂O", "highest_filled_eV": -8.871, "imaginary_modes_counted_as_real_per_cm": ["54i"]}}, "mechanism": "oxidation in several steps", "lowest_path_found": [{"point": "the reactants' complex", "molecules": "Si₁₀H₁₆ + HO₂⁻ + 3 H₂O", "free_energy_at_25_C_kJ_per_mol": {"ωB97M-V": 29.9, "PBE0-D3(BJ)": 30.4, "r²SCAN-D4": 30.0, "LC-ωPBE-D3(BJ)": 30.9, "ωB97M-V in C-PCM": 40.6}, "energy_without_thermal_terms_by_ωB97M-V_kJ_per_mol": -26.1, "centre": "Si8", "centre's_charge": 0.03, "centre's_neighbours": [{"atoms": "Si8–H9", "group": "H, which leaves", "length_ang": 1.492, "bond_order": 0.95, "charge": -0.08}, {"atoms": "Si8–Si7", "group": "SiH₂(Si)", "length_ang": 2.345, "bond_order": 0.99, "charge": 0.24, "angle_from_the_leaving_atom": 110}, {"atoms": "Si8–Si10", "group": "SiH₂(Si)", "length_ang": 2.347, "bond_order": 0.99, "charge": 0.24, "angle_from_the_leaving_atom": 110}, {"atoms": "Si8–Si11", "group": "SiH₂(Si)", "length_ang": 2.349, "bond_order": 0.99, "charge": 0.24, "angle_from_the_leaving_atom": 109}]}, {"point": "saddle 1", "what": "Between the two ends of its descents, Si8–O12 forms.", "unstable_mode_per_cm": "90i", "that_mode_mostly_changes": ["Si8–O12"], "free_energy_at_25_C_kJ_per_mol": {"ωB97M-V": 40.8, "PBE0-D3(BJ)": 52.1, "r²SCAN-D4": 43.1, "LC-ωPBE-D3(BJ)": 53.6, "ωB97M-V in C-PCM": 43.7}, "energy_without_thermal_terms_by_ωB97M-V_kJ_per_mol": -26.8, "centre": "Si8", "centre's_charge": 0.23, "centre's_neighbours": [{"atoms": "Si8–H9", "group": "H, which leaves", "length_ang": 1.496, "bond_order": 0.9, "charge": -0.13}, {"atoms": "Si8–Si7", "group": "SiH₂(Si)", "length_ang": 2.343, "bond_order": 0.97, "charge": 0.23, "angle_from_the_leaving_atom": 115}, {"atoms": "Si8–Si10", "group": "SiH₂(Si)", "length_ang": 2.352, "bond_order": 0.95, "charge": 0.21, "angle_from_the_leaving_atom": 122}, {"atoms": "Si8–Si11", "group": "SiH₂(Si)", "length_ang": 2.44, "bond_order": 0.84, "charge": 0.1, "angle_from_the_leaving_atom": 92}, {"atoms": "Si8–O12", "group": "O(O)", "length_ang": 2.173, "bond_order": 0.22, "charge": -0.53, "hydrogen_bonds_accepted": 3, "angle_from_the_leaving_atom": 81}]}, {"point": "intermediate 1", "what": "an adduct", "molecules": "Si₁₀H₁₇O₂⁻ + 3 H₂O", "free_energy_at_25_C_kJ_per_mol": {"ωB97M-V": 29.4, "PBE0-D3(BJ)": 34.6, "r²SCAN-D4": 28.7, "LC-ωPBE-D3(BJ)": 47.6, "ωB97M-V in C-PCM": 24.5}, "energy_without_thermal_terms_by_ωB97M-V_kJ_per_mol": -45.1, "centre": "Si8", "centre's_charge": 0.42, "centre's_neighbours": [{"atoms": "Si8–H9", "group": "H, which leaves", "length_ang": 1.498, "bond_order": 0.89, "charge": -0.15}, {"atoms": "Si8–Si7", "group": "SiH₂(Si)", "length_ang": 2.348, "bond_order": 0.95, "charge": 0.18, "angle_from_the_leaving_atom": 116}, {"atoms": "Si8–Si10", "group": "SiH₂(Si)", "length_ang": 2.561, "bond_order": 0.68, "charge": 0.0, "angle_from_the_leaving_atom": 85}, {"atoms": "Si8–Si11", "group": "SiH₂(Si)", "length_ang": 2.361, "bond_order": 0.92, "charge": 0.18, "angle_from_the_leaving_atom": 120}, {"atoms": "Si8–O12", "group": "O(O)", "length_ang": 1.863, "bond_order": 0.4, "charge": -0.56, "hydrogen_bonds_accepted": 1, "angle_from_the_leaving_atom": 92}], "imaginary_modes_counted_as_real_per_cm": ["13i"]}, {"point": "saddle 2", "what": "Between the two ends of its descents, H9–O12 forms, Si8–H9 breaks and O12–O13 breaks.", "unstable_mode_per_cm": "660i", "that_mode_mostly_changes": ["H9–O12", "O12–O13"], "free_energy_at_25_C_kJ_per_mol": {"ωB97M-V": 100.3, "PBE0-D3(BJ)": 85.5, "r²SCAN-D4": 51.0, "LC-ωPBE-D3(BJ)": 129.7, "ωB97M-V in C-PCM": 98.0}, "energy_without_thermal_terms_by_ωB97M-V_kJ_per_mol": 36.8, "centre": "Si8", "centre's_charge": 0.43, "centre's_neighbours": [{"atoms": "Si8–H9", "group": "H, which leaves", "length_ang": 1.59, "bond_order": 0.59, "charge": -0.08}, {"atoms": "Si8–Si7", "group": "SiH₂(Si)", "length_ang": 2.429, "bond_order": 0.83, "charge": 0.12, "angle_from_the_leaving_atom": 84}, {"atoms": "Si8–Si10", "group": "SiH₂(Si)", "length_ang": 2.352, "bond_order": 0.94, "charge": 0.18, "angle_from_the_leaving_atom": 120}, {"atoms": "Si8–Si11", "group": "SiH₂(Si)", "length_ang": 2.356, "bond_order": 0.94, "charge": 0.17, "angle_from_the_leaving_atom": 124}, {"atoms": "Si8–O12", "group": "O(O)", "length_ang": 1.782, "bond_order": 0.48, "charge": -0.58, "hydrogen_bonds_accepted": 1, "angle_from_the_leaving_atom": 60}], "other_changing_bonds": [{"atoms": "H9–O12", "length_ang": 1.695, "bond_order": 0.22}, {"atoms": "O12–O13", "length_ang": 1.728, "bond_order": 0.68}], "other_imaginary_modes_counted_as_real_per_cm": ["69i"]}, {"point": "the products' complex", "molecules": "Si₁₀H₁₅O⁻ + 4 H₂O", "free_energy_at_25_C_kJ_per_mol": {"ωB97M-V": -396.1, "PBE0-D3(BJ)": -395.5, "r²SCAN-D4": -398.5, "LC-ωPBE-D3(BJ)": -394.4, "ωB97M-V in C-PCM": -397.9}, "energy_without_thermal_terms_by_ωB97M-V_kJ_per_mol": -467.5, "centre": "Si8", "centre's_charge": 0.6, "centre's_neighbours": [{"atoms": "Si8–H9", "group": "H(O), which leaves", "length_ang": 3.734, "bond_order": 0, "charge": 0.4}, {"atoms": "Si8–Si7", "group": "SiH₂(Si)", "length_ang": 2.36, "bond_order": 0.93, "charge": 0.16}, {"atoms": "Si8–Si10", "group": "SiH₂(Si)", "length_ang": 2.362, "bond_order": 0.93, "charge": 0.16}, {"atoms": "Si8–Si11", "group": "SiH₂(Si)", "length_ang": 2.36, "bond_order": 0.93, "charge": 0.17}, {"atoms": "Si8–O12", "group": "O", "length_ang": 1.623, "bond_order": 0.89, "charge": -1.01, "hydrogen_bonds_accepted": 3}], "imaginary_modes_counted_as_real_per_cm": ["1i"]}], "barrier": {"at_25_C_kJ_per_mol": {"ωB97M-V": 100.3, "PBE0-D3(BJ)": 85.5, "r²SCAN-D4": 51.0, "LC-ωPBE-D3(BJ)": 129.7, "ωB97M-V in C-PCM": 98.0}, "range_over_the_methods_kJ_per_mol": 78.7, "that_range_as_percent_of_ωB97M-V's_barrier": 78, "by_ωB97M-V_it_runs": "from the separate reactants to saddle 2", "its_parts_by_ωB97M-V_kJ_per_mol": {"energy_in_a_vacuum": -51.7, "the_continuum": 88.5, "zero_point_energy": 3.4, "thermal_enthalpy": -0.6, "minus_T_times_entropy": 60.8}, "the_same_rise_by_the_structures'_B3LYP-D4_kJ_per_mol": 97.5}, "rates": [{"celsius": 25, "barrier_by_ωB97M-V_kJ_per_mol": 100.3, "log10_of_the_rate_per_second_with_1_mol_per_L_of_etchant": {"ωB97M-V": -4.8, "PBE0-D3(BJ)": -2.2, "r²SCAN-D4": 3.9, "LC-ωPBE-D3(BJ)": -9.9, "ωB97M-V in C-PCM": -4.4}, "log10_of_the_dilute_rate_constant_from_the_separate_reactants_by_ωB97M-V_L_per_mol_s": -4.8}, {"celsius": 80, "barrier_by_ωB97M-V_kJ_per_mol": 111.3, "log10_of_the_rate_per_second_with_1_mol_per_L_of_etchant": {"ωB97M-V": -3.6, "PBE0-D3(BJ)": -1.4, "r²SCAN-D4": 3.7, "LC-ωPBE-D3(BJ)": -8.0, "ωB97M-V in C-PCM": -3.3}}], "net_reaction": {"about": "That bond's reaction with the neutral reagent, between separate molecules in the continuum with no explicit water, each at 1 mol/L but for water, which is pure. The path's own products may differ from these, as by taking up water. Against eight measured equilibria, ωB97M-V's net reactions are 28 kJ/mol (109%) too favourable for the four in which HF replaces a borate's OH, and 6 (47%) off on average for the rest.", "smiles": "OO + [SiH2]1[SiH]2[SiH2][SiH]3[SiH2][SiH]1[SiH2][SiH]([SiH2]2)[SiH2]3 >> O + O[Si]12[SiH2][SiH]3[SiH2][SiH]([SiH2][SiH]([SiH2]3)[SiH2]1)[SiH2]2", "free_energy_at_25_C_kJ_per_mol": {"ωB97M-V": -394.9, "PBE0-D3(BJ)": -389.1, "r²SCAN-D4": -391.7, "LC-ωPBE-D3(BJ)": -395.0, "CCSD(T)": -404.4, "ωB97M-V in C-PCM": -392.3}, "energy_without_thermal_terms_by_ωB97M-V_kJ_per_mol": -412.1}, "starts_in_the_search": 7710, "series": ["Si–H on cages cut from silicon, in which what changes is the site", "Si–H at a corner of a ten-atom cage cut from silicon and capped with H, as on a (111) face with each etchant"], "structures_ang": {"the separate cluster": ["Si 2.608 -0.470 -0.555", "Si 1.339 -1.629 1.045", "Si -0.480 -2.666 -0.016", "Si -1.821 -1.046 -1.058", "Si -0.543 0.114 -2.649", "Si 1.279 1.159 -1.601", "Si 0.479 2.664 0.014", "Si -0.793 1.516 1.619", "Si 0.545 -0.113 2.651", "Si -2.605 0.468 0.556", "H 3.126 -1.426 -1.574", "H 3.776 0.179 0.103", "H 2.189 -2.660 1.708", "H -1.287 -3.418 0.986", "H 0.016 -3.638 -1.030", "H -2.979 -1.706 -1.727", "H -0.052 -0.833 -3.688", "H -1.392 1.138 -3.322", "H 2.089 1.896 -2.615", "H -0.364 3.701 -0.643", "H 1.624 3.352 0.674", "H -1.299 2.478 2.642", "H -0.253 -0.840 3.678", "H 1.694 0.539 3.339", "H -3.433 -0.253 1.562", "H -3.466 1.494 -0.097"], "the reactants' complex": ["Si -2.153 -0.937 -1.871", "Si -1.895 1.360 -1.462", "Si -0.788 2.343 -3.284", "Si 1.323 1.355 -3.557", "Si 1.047 -0.940 -3.966", "Si -0.053 -1.945 -2.152", "Si 1.245 -1.634 -0.223", "Si 1.476 0.656 0.226", "H 2.299 0.846 1.456", "Si -0.622 1.676 0.485", "Si 2.576 1.652 -1.594", "O -0.197 -0.800 3.619", "O 0.739 -1.877 3.941", "O -1.658 -0.630 5.817", "O -2.201 -1.937 2.344", "O 1.054 1.439 4.193", "H -2.978 -1.144 -3.094", "H -2.865 -1.576 -0.728", "H -3.237 1.991 -1.293", "H -0.634 3.806 -3.050", "H -1.594 2.162 -4.524", "H 2.031 1.988 -4.707", "H 0.252 -1.137 -5.211", "H 2.376 -1.582 -4.167", "H -0.225 -3.403 -2.414", "H 0.618 -2.332 0.935", "H 2.593 -2.233 -0.433", "H -0.429 3.135 0.717", "H -1.347 1.116 1.656", "H 2.763 3.108 -1.336", "H 3.924 1.042 -1.763", "H 1.040 -2.168 3.063", "H -2.321 -1.332 5.748", "H -1.108 -0.713 4.978", "H -1.947 -2.010 1.413", "H -1.413 -1.503 2.797", "H 1.709 1.584 3.496", "H 0.598 0.574 3.943"], "saddle 1": ["Si -2.276 -0.986 -1.763", "Si -1.952 1.274 -1.226", "Si -0.784 2.293 -2.986", "Si 1.306 1.252 -3.172", "Si 0.908 -0.967 -3.812", "Si -0.206 -2.051 -2.053", "Si 1.186 -1.949 -0.160", "Si 1.188 0.186 0.805", "H 2.328 0.473 1.731", "Si -0.750 1.518 0.779", "Si 2.323 1.288 -1.052", "O 0.317 -0.561 2.651", "O 1.223 -1.497 3.302", "O -1.622 -0.369 4.656", "O -1.768 -2.194 1.885", "O 0.860 1.716 4.169", "H -3.039 -1.073 -3.042", "H -3.096 -1.660 -0.719", "H -3.285 1.930 -1.067", "H -0.619 3.746 -2.692", "H -1.565 2.183 -4.252", "H 2.113 1.939 -4.227", "H 0.099 -1.026 -5.064", "H 2.196 -1.668 -4.084", "H -0.440 -3.480 -2.420", "H 0.839 -3.065 0.760", "H 2.568 -2.227 -0.655", "H -0.341 2.950 0.884", "H -1.690 1.259 1.904", "H 2.557 2.739 -0.751", "H 3.698 0.720 -1.240", "H 2.055 -0.991 3.357", "H -2.255 -1.072 4.450", "H -0.956 -0.428 3.932", "H -2.464 -1.582 1.605", "H -1.011 -1.610 2.139", "H 1.688 2.067 3.811", "H 0.666 0.923 3.615"], "intermediate 1": ["Si -0.536 -3.629 -0.767", "Si -1.246 -3.297 1.442", "Si 0.726 -3.005 2.674", "Si 1.680 -0.967 2.016", "Si 2.250 -1.069 -0.256", "Si 0.364 -1.606 -1.540", "Si -1.294 0.056 -1.399", "Si -1.518 0.946 0.762", "H -2.862 1.506 1.112", "Si -2.482 -1.291 1.552", "Si 0.159 0.781 2.416", "O -0.846 2.638 0.367", "O -1.739 3.393 -0.510", "O -0.549 3.809 -2.937", "O 1.793 2.359 -2.955", "O 1.736 3.063 -0.347", "H -1.682 -4.009 -1.644", "H 0.468 -4.728 -0.865", "H -1.942 -4.533 1.922", "H 0.439 -2.949 4.137", "H 1.688 -4.126 2.462", "H 2.921 -0.714 2.811", "H 3.301 -2.108 -0.459", "H 2.832 0.230 -0.698", "H 0.788 -1.758 -2.966", "H -2.574 -0.594 -1.816", "H -0.990 1.060 -2.460", "H -2.935 -1.234 2.988", "H -3.759 -1.612 0.821", "H 0.976 2.015 2.636", "H -0.506 0.502 3.723", "H -1.228 3.476 -1.358", "H 0.284 3.284 -3.035", "H -0.270 4.735 -3.001", "H 1.609 1.413 -3.053", "H 1.858 2.512 -1.977", "H 2.287 2.556 0.268", "H 0.798 2.893 -0.065"], "saddle 2": ["Si 3.428 0.387 -2.298", "Si 2.086 1.925 -1.145", "Si 0.029 2.126 -2.253", "Si -1.036 0.040 -2.358", "Si 0.359 -1.458 -3.503", "Si 2.350 -1.693 -2.290", "Si 1.822 -2.248 -0.063", "Si 0.411 -0.741 1.217", "H 0.657 -1.788 2.387", "Si 1.747 1.188 1.061", "Si -1.470 -0.783 -0.200", "O -0.371 -0.505 2.800", "O -1.403 0.863 3.023", "O -3.972 0.019 3.117", "O -2.426 -2.370 3.308", "O -1.964 2.921 1.310", "H 3.670 0.859 -3.692", "H 4.755 0.285 -1.626", "H 2.760 3.258 -1.122", "H -0.834 3.101 -1.524", "H 0.236 2.667 -3.626", "H -2.323 0.188 -3.101", "H -0.328 -2.775 -3.631", "H 0.631 -0.962 -4.882", "H 3.222 -2.714 -2.948", "H 1.198 -3.609 -0.093", "H 3.125 -2.438 0.651", "H 3.091 0.884 1.639", "H 1.204 2.329 1.854", "H -2.639 -0.043 0.354", "H -1.915 -2.201 -0.359", "H -0.996 1.195 3.839", "H -3.043 0.371 3.102", "H -4.284 0.122 2.205", "H -3.148 -1.711 3.259", "H -1.632 -1.813 3.148", "H -1.664 2.158 1.861", "H -1.334 2.969 0.576"], "the products' complex": ["Si -0.730 -2.339 -2.856", "Si -0.047 -2.992 -0.708", "Si 2.297 -2.979 -0.628", "Si 3.095 -0.817 -1.068", "Si 2.389 -0.174 -3.211", "Si 0.045 -0.170 -3.303", "Si -0.797 1.309 -1.685", "Si -0.138 0.727 0.505", "H 1.273 4.064 1.406", "Si -0.896 -1.479 0.877", "Si 2.221 0.669 0.528", "O -0.729 1.761 1.607", "O -0.826 0.883 4.099", "O 0.354 4.187 1.685", "O -3.558 0.377 3.647", "O -3.343 2.167 1.480", "H -0.196 -3.290 -3.871", "H -2.217 -2.373 -2.946", "H -0.543 -4.372 -0.428", "H 2.846 -3.936 -1.630", "H 2.760 -3.423 0.717", "H 4.587 -0.818 -1.016", "H 2.911 1.185 -3.530", "H 2.936 -1.116 -4.228", "H -0.397 0.244 -4.668", "H -0.332 2.689 -2.014", "H -2.287 1.326 -1.783", "H -0.496 -1.946 2.237", "H -2.387 -1.527 0.828", "H 2.769 2.034 0.269", "H 2.714 0.262 1.877", "H -0.736 1.217 3.155", "H -0.286 0.079 4.132", "H -0.044 3.268 1.651", "H -2.614 0.465 3.906", "H -3.621 0.965 2.861", "H -2.347 2.035 1.490", "H -3.630 1.836 0.616"]}, "run_times": ["search by a learned potential (OrbMol-v2) plus a model of solvation (38 atoms): 762 s on 32 vCPUs (Intel Xeon).", "convergence of saddles, with the descents to their ends, by B3LYP-D4 in C-PCM water, in PySCF, 3 runs (38 atoms): 1,744 to 6,743 s each on 16 vCPUs (AMD EPYC).", "relaxation of the lowest candidates by B3LYP-D4 in C-PCM water, in PySCF, 6 runs (26 to 38 atoms): 52 to 1,540 s each on 16 vCPUs (AMD EPYC).", "vibrations by B3LYP-D4 in C-PCM water, in PySCF, 14 runs (26 to 38 atoms): 543 to 1,946 s each on 32 vCPUs (AMD EPYC, Intel Xeon).", "def2-TZVPD single points in PySCF, in four functionals in SMD water, and in ωB97M-V also in C-PCM and a vacuum, 6 runs (38 atoms): 813 to 1,302 s each on 16 vCPUs (AMD EPYC, Intel Xeon).", "search by a learned potential (OrbMol-v2) plus a model of solvation, 3 runs (12 to 27 atoms): 37 to 329 s each on 16 vCPUs (AMD EPYC).", "relaxation of the lowest candidates by B3LYP-D4 in C-PCM water, in PySCF, 3 runs (3 to 12 atoms): 17 to 139 s each on 4 vCPUs (AMD EPYC).", "vibrations by B3LYP-D4 in C-PCM water, in PySCF, 3 runs (3 to 12 atoms): 7 to 170 s each on 4 vCPUs (AMD EPYC).", "search by a learned potential (OrbMol-v2) plus a model of solvation, 2 runs (3 to 4 atoms): 10 to 60 s each on 4 vCPUs (AMD EPYC).", "def2-TZVPD single points in PySCF, in four functionals in SMD water, and in ωB97M-V also in C-PCM and a vacuum, 4 runs (3 to 26 atoms): 18 to 874 s each on 4 vCPUs (AMD EPYC, Intel Xeon).", "def2-TZVPD single points in PySCF, in four functionals in SMD water, and in ωB97M-V also in C-PCM and a vacuum (27 atoms): 598 s on 8 vCPUs (AMD EPYC)."]}